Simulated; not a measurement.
{"formula": "Ca4Ni3CoSi8O24", "space_group": "P2", "property": "band gap and magnetic moments under pressure", "method": {"name": "r²SCAN+U (U = 2.4 eV on Ni and 2.3 eV on Co), from cells of slightly less and more volume with the shape and atoms relaxed, at 0 K", "program": "dft", "known_error": "In our tests of r²SCAN on nine mostly stiff crystals without moments, the gap's dE/d ln V was on average 1.0 eV from the measured one and its dE/dP 7 meV per GPa, though a soft crystal's error per GPa can be many times that, and those tests say nothing of a magnet's slopes."}, "notes": ["The remaining notes are on the crystal's structure and ground state.", "In our tests on oxides, the gap in r²SCAN with a U missed measured ones by 0.5 eV on average, and was about as often too wide as too narrow.", "r²SCAN+U can choose the wrong magnetic order, or give one to a crystal that really has none."], "caution": "Some of these results are doubtful; see the notes after them.", "values": {"gap_slope_with_pressure_meV_per_GPa": -5.4, "gap_slope_with_log_volume_eV": 0.65, "least_direct_gap_slope_with_log_volume_eV": null, "log_moment_slope_with_log_volume": 0.01, "hydrostatic_bulk_modulus_GPa": 120}, "structure": {"cell": {"a": 5.24, "b": 8.91, "c": 9.759, "beta": 105.36}, "sites": [["Ca", "1a", 0, 0, 0], ["Ca", "1b", 0, 0.9042, 0.5], ["Ca", "1c", 0.5, 0.4053, 0], ["Ca", "1d", 0.5, 0.5013, 0.5], ["Ni", "1a", 0, 0.6118, 0], ["Ni", "1b", 0, 0.2947, 0.5], ["Ni", "1c", 0.5, 0.7935, 0], ["Co", "1d", 0.5, 0.1123, 0.5], ["Si", "2e", 0.1915, 0.2967, 0.212], ["Si", "2e", 0.1911, 0.6091, 0.7131], ["Si", "2e", 0.3072, 0.1101, 0.7879], ["Si", "2e", 0.3088, 0.7946, 0.2864], ["O", "2e", 0.1071, 0.2217, 0.8525], ["O", "2e", 0.1089, 0.6827, 0.3509], ["O", "2e", 0.21, 0.454, 0.1385], ["O", "2e", 0.2107, 0.4518, 0.6396], ["O", "2e", 0.2186, 0.1161, 0.6174], ["O", "2e", 0.2232, 0.789, 0.1157], ["O", "2e", 0.2756, 0.292, 0.3827], ["O", "2e", 0.2768, 0.6157, 0.8838], ["O", "2e", 0.2902, 0.9519, 0.3597], ["O", "2e", 0.2905, 0.9523, 0.8613], ["O", "2e", 0.3935, 0.1848, 0.1491], ["O", "2e", 0.3912, 0.7213, 0.6491]], "relaxed_in": "r²SCAN+U (U = 2.4 eV on Ni and 2.3 eV on Co)", "starting_structure": "a calculated one from the Materials Project"}, "ground_state": {"method": "r²SCAN+U", "program": "dft", "energy_above_hull_meV_per_atom": 0, "band_gap_eV": 3.83, "magnetic_order": "ferrimagnetic"}, "notes_on_the_results": {"notes": ["With 2% less and more volume (steps of 0.02 in ln V), and the shape and atoms relaxed, in the same magnetic order, the pressure changes by +2.54 and −2.24 GPa, which is a bulk modulus of 120 GPa. Each 1% of volume changes a by 0.36%, b by 0.41% and c by 0.15%, and the angles too.", "The r²SCAN+U gap changes by −14 meV when squeezed and by +11 meV when stretched, so dE/d ln V is 0.65 eV and dE/dP is −5.4 meV per GPa.", "The least direct gap is given no slope, since the cell folds the bands of a smaller one.", "The integral of the spin density's size, which is 0.23 μB per atom, changes by −0.01% when squeezed and by +0.01% when stretched, so d ln m/d ln V is 0.01. The net moment doesn't change.", "A slope of under 1 eV in the volume is within the method's error, so even its sign is unsure."]}, "run_times": {"this_property": ["r²SCAN+U relaxation in a fixed cell, 7 runs (40 atoms, 84 k-points, spin-polarised): from 2.1 min (4 steps) to 5.7 min (5 steps) on 16 vCPUs, summing to 22 min.", "r²SCAN+U single point with band energies, 3 runs (40 atoms, 84 k-points, bands at 58 k-points, spin-polarised): 87 s to 4.0 min each on 16 vCPUs, summing to 8.1 min.", "Together these used 7.9 vCPU-hours."]}}